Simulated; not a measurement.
{"formula": "C13H18N2O4", "space_group": "Cc", "property": "relaxed structure and formation energy", "method": {"name": "r²SCAN+rVV10", "program": "dft", "known_error": "On molecular and organic crystals with hydrogen in our tests, none with a Hubbard U, it put 14 formation energies 0.1 eV per atom below their measured enthalpies, and made volumes 5% too small, on average. Its competing phases and elements may have used any of our builds. Put on one zero, their energies agreed within 0.13 meV per atom in nine of ten, but about one magnetic run in fifty ended in another state."}, "notes": ["The hull is built from a list of measured and predicted phases of these elements, in the same method. Most of those were relaxed by a learned potential and then loosely by DFT, which in a few left the potential's cell as it was.", "The formation energy leaves out zero-point energy, which matters with so much hydrogen, and in our tests those of compounds rich in N–H bonds lay 0.06 to 0.19 eV per atom below their measured enthalpies.", "The cohesive energy is relative to free atoms, and not to free molecules.", "An organic compound can lie far above the hull and still keep, since its bonds change only over high barriers.", "The groups are judged by their atoms' distances, and leave out bonds to metals.", "A label such as C1 counts that element's sites, in the structure's order.", "The formation energy is relative to graphite, H₂ molecules, O₂ molecules and N₂ molecules.", "Our list of phases has no other structure of this formula, so none was compared.", "In a crystal of molecules, the gap in r²SCAN+rVV10 was typically 35 to 45% narrower than by G₀W₀ in our tests."], "caution": "Some of these results are doubtful; see the notes after them.", "structure": {"cell": {"a": 11.342, "b": 12.901, "c": 8.939, "beta": 96.65}, "sites": [["C", "4a", 0, 0.0426, 0], ["C", "4a", -0.0031, 0.2457, 0.107], ["C", "4a", 0.0507, 0.1236, 0.9235], ["C", "4a", 0.0488, 0.2237, 0.9741], ["C", "4a", 0.1918, 0.1784, 0.5881], ["C", "4a", 0.2388, 0.1881, 0.4387], ["C", "4a", 0.2396, 0.2843, 0.3673], ["C", "4a", 0.2826, 0.2944, 0.2291], ["C", "4a", 0.2834, 0.1021, 0.3684], ["C", "4a", 0.3267, 0.2085, 0.1588], ["C", "4a", 0.3271, 0.1122, 0.2304], ["C", "4a", 0.3713, 0.2185, 0.0087], ["C", "4a", 0.4504, 0.4335, 0.6277], ["H", "4a", 0.0278, 0.4014, 0.1178], ["H", "4a", 0.0253, 0.433, 0.5303], ["H", "4a", 0.0912, 0.1067, 0.8224], ["H", "4a", 0.0858, 0.2872, 0.9153], ["H", "4a", 0.0955, 0.1897, 0.5759], ["H", "4a", 0.1337, 0.456, 0.6572], ["H", "4a", 0.1654, 0.4765, 0.9132], ["H", "4a", 0.2114, 0.1021, 0.6375], ["H", "4a", 0.206, 0.3519, 0.4207], ["H", "4a", 0.23, 0.2373, 0.6675], ["H", "4a", 0.2594, 0.3937, 0.8821], ["H", "4a", 0.281, 0.3694, 0.1743], ["H", "4a", 0.2861, 0.0268, 0.4232], ["H", "4a", 0.3618, 0.0452, 0.1769], ["H", "4a", 0.408, 0.4895, 0.6941], ["H", "4a", 0.4172, 0.3197, 0.7819], ["H", "4a", 0.4585, 0.1515, 0.7682], ["H", "4a", 0.4987, 0.4633, 0.9609], ["O", "4a", 0.0925, 0.4798, 0.5599], ["O", "4a", 0.205, 0.4452, 0.8322], ["O", "4a", 0.3679, 0.3073, 0.9468], ["O", "4a", 0.4107, 0.139, 0.9495], ["N", "4a", -0.0104, 0.3395, 0.1653], ["N", "4a", 0.4511, 0.335, 0.6792]], "relaxed_in": "r²SCAN+rVV10", "before_relaxation": {"source": "a measured one from the Crystallography Open Database", "space_group": "Cc", "cell": {"a": 12.206, "b": 13.153, "c": 8.994, "beta": 96.62}, "sites": [["C", "4a", 0, 0.0485, 0], ["C", "4a", 0.0091, 0.2471, 0.1062], ["C", "4a", 0.0532, 0.1252, 0.9251], ["C", "4a", 0.0564, 0.222, 0.9747], ["C", "4a", 0.2095, 0.1719, 0.5712], ["C", "4a", 0.2564, 0.1836, 0.4236], ["C", "4a", 0.2569, 0.2774, 0.3524], ["C", "4a", 0.2992, 0.2886, 0.218], ["C", "4a", 0.3017, 0.1012, 0.3554], ["C", "4a", 0.3443, 0.2061, 0.1493], ["C", "4a", 0.3451, 0.1126, 0.2204], ["C", "4a", 0.3902, 0.2176, 0.0027], ["C", "4a", 0.4551, 0.4256, 0.6238], ["H", "4a", 0.0387, 0.389, 0.1218], ["H", "4a", 0.0639, 0.4351, 0.5262], ["H", "4a", 0.0865, 0.1088, 0.8403], ["H", "4a", 0.0896, 0.2721, 0.9225], ["H", "4a", 0.1332, 0.1916, 0.5592], ["H", "4a", 0.1384, 0.4569, 0.6437], ["H", "4a", 0.1892, 0.466, 0.9047], ["H", "4a", 0.2158, 0.1023, 0.6031], ["H", "4a", 0.2279, 0.3338, 0.3966], ["H", "4a", 0.2498, 0.2145, 0.6451], ["H", "4a", 0.2523, 0.3886, 0.8757], ["H", "4a", 0.2976, 0.3522, 0.1724], ["H", "4a", 0.303, 0.0377, 0.401], ["H", "4a", 0.3752, 0.0565, 0.1769], ["H", "4a", 0.4192, 0.4747, 0.6746], ["H", "4a", 0.433, 0.3152, 0.7573], ["H", "4a", 0.4781, 0.1502, 0.7445], ["H", "4a", 0.4963, 0.482, 0.9645], ["O", "4a", 0.1103, 0.4782, 0.5601], ["O", "4a", 0.2153, 0.4364, 0.8348], ["O", "4a", 0.378, 0.3025, 0.9361], ["O", "4a", 0.4377, 0.144, 0.9515], ["N", "4a", 0.0086, 0.3394, 0.1643], ["N", "4a", 0.4611, 0.3288, 0.6761]]}}, "values": {"formation_energy_eV_per_atom": -0.347, "energy_above_hull_meV_per_atom": 116, "cohesive_energy_eV_per_atom": 4.76, "band_gap_eV": 3.28, "gap_is_direct": false, "least_direct_gap_eV": 3.3, "density_g_per_cm3": 1.36, "volume_Å3_per_atom": 8.78, "magnetic_order": "none", "covalent_groups_of_non_metals_per_formula_unit": {"C5H7N2": 1, "C8H7O2": 1, "H2O": 2}, "dimensions_of_bonding": 0, "is_polar": true, "nearest_neighbours_Å": {"H–O": 0.98, "H–N": 1.02, "C–H": 1.08, "C–O": 1.26, "C–N": 1.32, "C–C": 1.36}, "neighbours": {"C1, C3, C4, C7, C8, C9 and C11": "1 H at 1.08 to 1.09 Å and 2 C at 1.36 to 1.41 Å (C–C–C 118 to 121°)", "C2": "2 N at 1.32 and 1.36 Å and 1 C at 1.41 Å", "C5": "3 H (2 at 1.09 and 1 at 1.10 Å) and 1 C at 1.50 Å", "C6 and C10": "3 C at 1.40 to 1.50 Å", "C12": "2 O at 1.26 and 1.27 Å (123° apart) and 1 C at 1.49 Å", "C13": "1 H at 1.08 Å, 1 N at 1.35 Å and 1 C at 1.36 Å (N–C–C 121°)", "H1 and H17": "1 N at 1.02 to 1.03 Å, facing 1 O at 1.77 to 1.80 Å (N–H···O 172 to 177°)", "H2, H6, H7 and H11": "1 O at 0.98 to 0.99 Å, facing 1 O at 1.68 to 1.72 Å (O–H···O 167 to 175°)", "H3, H4, H5, H8, H9, H10, H12, H13, H14, H15 and H18": "1 C at 1.08 to 1.10 Å", "H16": "1 N at 1.05 Å, facing 1 O at 1.64 Å (N–H···O 174°)", "O1 and O2": "2 H at 0.98 to 0.99 Å (105 to 109° apart)", "O3 and O4": "1 C at 1.26 to 1.27 Å", "N1": "2 H at 1.02 and 1.03 Å (119° apart) and 1 C at 1.32 Å", "N2": "1 H at 1.05 Å and 2 C at 1.35 and 1.36 Å (C–N–C 123°)"}, "lowest_mixture_of_other_formulas": [{"formula": "NH3·H2O", "space_group": "Pbca", "share_of_atoms": 0.378, "formation_energy_eV_per_atom": -0.675}, {"formula": "C", "share_of_atoms": 0.324}, {"formula": "H2O", "space_group": "R-3", "share_of_atoms": 0.162, "formation_energy_eV_per_atom": -1.067, "structure_is_from": "the Materials Project"}, {"formula": "CH4", "space_group": "I-43m", "share_of_atoms": 0.135, "formation_energy_eV_per_atom": -0.258, "structure_is_from": "the Materials Project"}], "energy_above_that_mixture_meV_per_atom": 116}, "measured": ["Measured at an unlisted temperature: a = 12.206 Å, b = 13.153 Å, c = 8.994 Å and β = 96.62° (Liu and Li, Acta Crystallographica E, 2008; COD 2219865). The relaxed volume is 9.4% smaller. In the measured cell, the relaxed fractional coordinates put every atom but H within 0.20 Å of its measured place, and every H within 0.35 Å. A measured place of H is often rough, above all where it was found with X-rays, which hardly see H and put it too near the atom that it is bonded to."], "notes_on_the_results": {"notes": ["DFT reaches this structure both by itself and after a learned potential has taken the relaxation's first steps. No distortion of lower symmetry was looked for, except any that an order of spins or orbitals brings, so the crystal may be unstable against one.", "Its volume ends 9% smaller and its cell's a ends 7% shorter than in the measured structure from which it began. The calculation leaves out thermal and zero-point expansion.", "The strongest bonds, judged by their lengths, form separate C₈H₇O₂, C₅H₇N₂ and H₂O groups, and the shortest contact between those is H–O at 1.64 Å. Between atoms other than H it is O–O at 2.65 Å.", "No moments survive from a start with parallel spins.", "The band gap is indirect, from the zone-boundary point k = (0.5, 0.5, −0.5) to a point near k = (0.54, 0, 0.21). The least direct gap lies at a point near k = (0.54, 0, 0.31). Here k is in the reciprocal axes of the conventional cell."]}, "run_times": {"relaxation_and_ground_state": ["The learned potential PET-MAD, first guess at the structure, which DFT may not use (74 atoms): 35 s on 4 vCPUs (Intel Xeon).", "r²SCAN+rVV10 single point, 2 runs (74 atoms, 18 k-points, spin-polarised): 22 to 28 s each on 16 vCPUs.", "r²SCAN+rVV10 relaxation, 5 runs (74 atoms): from 10 s (12 k-points, 2 steps) to 46 s (18 k-points, 14 steps) on 16 vCPUs, summing to 2.1 min.", "r²SCAN+rVV10 single point with band energies, 2 runs (74 atoms, 18 k-points): 19 s (bands at 21 k-points) and 31 s (bands at 49 k-points) on 16 vCPUs (AMD EPYC).", "Together these used 62 vCPU-minutes."]}}